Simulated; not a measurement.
{"formula": "AgCuCdSiSe4", "space_group": "I-4", "property": "Seebeck coefficient against doping and temperature", "of": {"carriers": "holes"}, "method": {"name": "Boltzmann equation at a constant relaxation time, on r²SCAN's bands with spin–orbit coupling", "program": "The DFT code and BoltzTraP2 26.3.1", "known_error": "In our tests on 18 doped crystals with gaps under 1 eV in r²SCAN, it missed 76 measured coefficients by 24 μV/K in the median, and nine in ten by under 100."}, "notes": ["BoltzTraP2 interpolated the bands from 206 k-points that symmetry leaves distinct, and misses further points near the edges by about 1 meV.", "Each mass is that of one parabolic band with as many holes and the same conductivity or Seebeck coefficient. Those are of the holes alone, and count the undoped crystal's own among them.", "The values without an axis are for grains of all orientations side by side.", "While one sign of carrier conducts, the coefficient depends on how the relaxation time changes with energy, and not on its length. The second set of values has scattering in proportion to the density of states, which in doped crystals missed measurements by more, nearly always falling short, and sometimes had the wrong sign.", "Doping only moves the Fermi level in the static crystal's bands, which is crude at 10²¹ per cm³. Phonon drag and polarons are left out, and whether the crystal can be so doped or so heated isn't calculated.", "The remaining notes are on the crystal's structure and ground state.", "r²SCAN puts Cu's and Ag's filled d levels too high, so such a compound's gap is typically 0.6 to 1.1 eV too narrow, and can close."], "caution": "Some of these results are doubtful; see the notes after them.", "structure": {"cell": {"a": 5.832, "c": 11.269}, "sites": [["Ag", "2a", 0, 0, 0], ["Cu", "2b", 0, 0, 0.5], ["Cd", "2c", 0, 0.5, 0.25], ["Si", "2d", 0, 0.5, 0.75], ["Se", "8g", 0.2054, 0.2622, 0.6265]], "relaxed_in": "r²SCAN", "starting_structure": "a calculated one from the Open Quantum Materials Database"}, "values": {"net_doping_per_cm3": [1e+18, 1e+19, 1e+20, 1e+21], "seebeck_coefficient_microvolt_per_K": {"300 K": [538, 348, 186, 96], "600 K": [671, 502, 313, 156], "900 K": [-147, 495, 376, 194]}, "seebeck_coefficient_with_scattering_by_density_of_states_microvolt_per_K": {"300 K": [387, 205, 85, 16], "600 K": [-96, 341, 175, 54], "900 K": [-356, -360, 203, 97]}, "seebeck_coefficient_by_axis_microvolt_per_K": {"a": {"300 K": [539, 350, 192, 100], "600 K": [677, 509, 320, 160], "900 K": [-142, 500, 379, 195]}, "c": {"300 K": [537, 344, 175, 85], "600 K": [656, 487, 299, 148], "900 K": [-160, 484, 368, 191]}}, "conductivity_over_relaxation_time_1e18_per_ohm_m_s": {"300 K": [0.029, 0.29, 2.7, 23], "600 K": [0.024, 0.24, 2.3, 20], "900 K": [0.12, 0.2, 1.9, 17]}, "conductivity_over_relaxation_time_by_axis_1e18_per_ohm_m_s": {"a": {"300 K": [0.029, 0.29, 2.7, 25], "600 K": [0.025, 0.25, 2.4, 22], "900 K": [0.12, 0.22, 2.0, 18]}, "c": {"300 K": [0.029, 0.29, 2.7, 19], "600 K": [0.022, 0.21, 2.1, 17], "900 K": [0.11, 0.18, 1.6, 14]}}, "undoped_seebeck_coefficient_microvolt_per_K": {"600 K": -410, "900 K": -272}, "undoped_seebeck_coefficient_with_scattering_by_density_of_states_microvolt_per_K": {"600 K": -503, "900 K": -313}, "undoped_seebeck_coefficient_by_axis_microvolt_per_K": {"a": {"600 K": -410, "900 K": -270}, "c": {"600 K": -411, "900 K": -277}}, "undoped_conductivity_over_relaxation_time_1e18_per_ohm_m_s": {"600 K": 0.011, "900 K": 0.17}, "undoped_conductivity_over_relaxation_time_by_axis_1e18_per_ohm_m_s": {"a": {"600 K": 0.011, "900 K": 0.18}, "c": {"600 K": 0.0098, "900 K": 0.15}}, "undoped_carriers_of_each_sign_per_cm3": {"600 K": 4.7e+16, "900 K": 8.6e+17}, "fermi_level_below_the_valence_band_top_eV": {"300 K": [-0.08, -0.02, 0.06, 0.18], "600 K": [-0.25, -0.13, -0.01, 0.15], "900 K": [-0.43, -0.28, -0.1, 0.1]}, "conductivity_mass_in_electron_masses": {"300 K": [0.97, 0.98, 1.0, 1.2], "600 K": [1.2, 1.2, 1.2, 1.4], "900 K": [1.5, 1.5, 1.5, 1.7]}, "seebeck_mass_in_electron_masses": {"300 K": [1.4, 1.5, 1.8, 3.4], "600 K": [2.5, 2.5, 2.6, 3.2], "900 K": [2.9, 2.9, 2.9, 3.0]}, "highest_power_factor_over_relaxation_time_1e10_W_per_m_K2_s": {"300 K": 21, "600 K": 49, "900 K": 63}, "doping_at_that_power_factor_per_cm3": {"300 K": 1e+21, "600 K": 1e+21, "900 K": 1e+21}, "seebeck_coefficient_at_that_power_factor_microvolt_per_K": {"300 K": 96, "600 K": 156, "900 K": 194}, "with_a_coefficient_of_at_least_100_microvolt_per_K": {"highest_power_factor_over_relaxation_time_1e10_W_per_m_K2_s": {"300 K": 20}, "doping_at_that_power_factor_per_cm3": {"300 K": 9e+20}, "seebeck_coefficient_at_that_power_factor_microvolt_per_K": {"300 K": 101}}, "gap_of_these_bands_eV": 0.62}, "ground_state": {"method": "r²SCAN", "program": "dft", "energy_above_hull_meV_per_atom": 12, "magnetic_order": "none"}, "notes_on_the_results": {"notes": ["The undoped crystal's own electrons and holes change the coefficient by 10 μV/K or more up to 10¹⁸ per cm³ at 600 K and up to 10¹⁹ at 900 K, and the second set's often at heavier doping and lower temperature too. Those values, of which some even have their sign reversed, hang on the gap, and on giving electrons and holes the same relaxation time. r²SCAN usually makes a gap too narrow. HSE06 gives these bands a gap of 1.32 eV.", "The bands have a gap of 0.62 eV, against a gap of 0.66 eV without spin–orbit coupling.", "Within 0.3 eV of their top, the valence bands have maxima at Γ (one valley), at Γ (one valley, 0.05 eV lower), at the zone-boundary point k = (0.5, 0.5, 0) (one valley, with one spin, 0.15 eV lower), at the zone-boundary point k = (0.5, 0.5, 0) (2 valleys, with one spin, 0.15 eV lower) and further off at other points. Here k is in the reciprocal axes of the conventional cell. Valleys with a barrier of under 15 meV between them count as one. Where the coupling parts the spins, a valley that is named for a point may lie beside it.", "The undoped values hang on the gap, and the coefficient above all on the assumption that electrons and holes have the same relaxation time. At 600 K they hold only for a perfect crystal, since a real one's defects can outnumber so few carriers. At 300 K the gap is too wide for the sums to give them.", "The highest power factor is sought among the dopings of 10¹⁷ to 10²¹ per cm³ that give the coefficient the carriers' own sign, and leave the Fermi level within 0.5 eV of the gap. At 300, 600 and 900 K it is still rising at one of those limits. At 300 K its coefficient is under 100 μV/K in size, so the carriers' own conduction of heat would leave a poor thermoelectric."]}, "run_times": {"this_property": ["r²SCAN+SOC single point with band energies, 4 runs (8 atoms, 5×5×5 k-mesh): from 21 s (bands at 21 k-points) to 52 s (bands at 136 k-points) on 16 vCPUs (AMD EPYC), summing to 2.0 min.", "BoltzTraP2, band interpolation and Boltzmann transport (8 atoms, 10 bands, 206 irreducible k-points): 14 s on 4 vCPUs (AMD EPYC).", "BoltzTraP2, band interpolation and search for valleys (8 atoms, 10 bands, 206 irreducible k-points): 9 s on 4 vCPUs (AMD EPYC).", "Together these used 34 vCPU-minutes."]}}